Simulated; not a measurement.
{"series": "on several surfaces: Nb(OEt)₅ monomer binds at X–H and loses OEt as EtOH", "what_changes": "the surface", "about": "These values are gathered from the members' own records, and the series may have further members that aren't given here. A pair of members is compared in the methods that have both. The methods disagree on it if two put it in opposite orders, each by more than any stated margin, and it's otherwise too close to tell if one is within that margin. Signs are counted likewise. A percentage is null where the mean size is within the margin. Agreement between methods doesn't show that they're right.", "quantities": [{"quantity": "the barrier from the lowest earlier minimum on the surface to the saddle, in eV", "methods_and_checks": [{"for": ["Si(100)-(2×1), with one H on each dimer atom"], "about": "Plane-wave PAW DFT on slabs in VASP 6.6.1, with no zero-point terms. A learned potential proposed the structures, r²SCAN+rVV10 converged them, and any other method is a single point on those. This sort of step hasn't been checked against measurements. Where 17 of our saddles' energies from the gas were set against experiments, mostly for small molecules on silicon and metals, r²SCAN+rVV10 was off by 0.38 eV on average (70% of their mean size), and too low in 16. On the same structures the error was 0.30 eV (55%) in rev-vdW-DF2, 0.28 eV (51%) in RPBE. These checks, and any counts of repeated searches, are from calculations in our DFT code, another code. On our DFT code's structures for 81 cases, VASP's barriers and energies differed from that code's by a mean 0.016 eV in r²SCAN+rVV10 (1.4% of their mean size), by 0.009 eV or less in HSE06-D3(BJ) and RPBE (under 1%), and by 0.031 eV in rev-vdW-DF2 (3%). In the 38 quickest of 64 cases that were repeated whole, r²SCAN+rVV10's values differed by a median 0.013 eV (1%). But three of those searches ended with another path or site, and had values up to fourfold, or 1.5 eV, apart. RPBE has no dispersion term, so can put a state that dispersion binds, as it does a large adsorbed molecule, far too high. The methods' agreement is therefore also counted without it. A value “on a cluster” is a hybrid's on the slab, corrected to the named method on a cluster that is cut from it, and so isn't independent of that hybrid's."}, {"for": ["hydroxylated α-Al₂O₃(0001), with 15.3 bridging OH per nm²"], "about": "Plane-wave PAW DFT on slabs in VASP 6.6.1, with no zero-point terms. A learned potential proposed the structures, r²SCAN+rVV10 converged them, and any other method is a single point on those. This sort of step missed our check against measurements. Against 4 measured apparent activation energies, of silanes with silica's OH and of water with Al–CH₃, with zero-point terms added, r²SCAN+rVV10 was off by 0.27 eV on average (31% of their mean size), and too low in 2. On the same structures the error was 0.26 eV (30%) in HSE06-D3(BJ), 0.28 eV (33%) in rev-vdW-DF2, 0.48 eV (56%) in RPBE. Of 5 differences over 0.3 eV between those cases, r²SCAN+rVV10 had the right sign in 3, and was off by 0.45 eV (55%) on average. One reference was measured in supercritical CO₂, and one is our slope through two measured rates. No barrier of a metal precursor, or on a nitride, was checked. As a rough test of energies, one molecule's ligand exchanges in r²SCAN+rVV10 released this share of a whole cycle's measured heat, which includes the film's condensation: 72% for Al₂O₃. These checks, and any counts of repeated searches, are from calculations in our DFT code, another code. On our DFT code's structures for 81 cases, VASP's barriers and energies differed from that code's by a mean 0.016 eV in r²SCAN+rVV10 (1.4% of their mean size), by 0.009 eV or less in HSE06-D3(BJ) and RPBE (under 1%), and by 0.031 eV in rev-vdW-DF2 (3%). In the 38 quickest of 64 cases that were repeated whole, r²SCAN+rVV10's values differed by a median 0.013 eV (1%). But three of those searches ended with another path or site, and had values up to fourfold, or 1.5 eV, apart. RPBE has no dispersion term, so can put a state that dispersion binds, as it does a large adsorbed molecule, far too high. The methods' agreement is therefore also counted without it."}, {"for": ["α-cristobalite SiO₂(101) with 4.9 single silanols per nm²", "β-Si₃N₄(0001) with 6.0 NH₂ and 6.0 NH per nm²"], "about": "Plane-wave PAW DFT on slabs in VASP 6.6.1, with no zero-point terms. A learned potential proposed the structures, r²SCAN+rVV10 converged them, and any other method is a single point on those. This sort of step missed our check against measurements. Against 4 measured apparent activation energies, of silanes with silica's OH and of water with Al–CH₃, with zero-point terms added, r²SCAN+rVV10 was off by 0.27 eV on average (31% of their mean size), and too low in 2. On the same structures the error was 0.26 eV (30%) in HSE06-D3(BJ), 0.28 eV (33%) in rev-vdW-DF2, 0.48 eV (56%) in RPBE. Of 5 differences over 0.3 eV between those cases, r²SCAN+rVV10 had the right sign in 3, and was off by 0.45 eV (55%) on average. One reference was measured in supercritical CO₂, and one is our slope through two measured rates. No barrier of a metal precursor, or on a nitride, was checked. As a rough test of energies, one molecule's ligand exchanges in r²SCAN+rVV10 released this share of a whole cycle's measured heat, which includes the film's condensation: 72% for Al₂O₃. These checks, and any counts of repeated searches, are from calculations in our DFT code, another code. On our DFT code's structures for 81 cases, VASP's barriers and energies differed from that code's by a mean 0.016 eV in r²SCAN+rVV10 (1.4% of their mean size), by 0.009 eV or less in HSE06-D3(BJ) and RPBE (under 1%), and by 0.031 eV in rev-vdW-DF2 (3%). In the 38 quickest of 64 cases that were repeated whole, r²SCAN+rVV10's values differed by a median 0.013 eV (1%). But three of those searches ended with another path or site, and had values up to fourfold, or 1.5 eV, apart. RPBE has no dispersion term, so can put a state that dispersion binds, as it does a large adsorbed molecule, far too high. The methods' agreement is therefore also counted without it. A value “on a cluster” is a hybrid's on the slab, corrected to the named method on a cluster that is cut from it, and so isn't independent of that hybrid's."}], "members": [{"member": "Si(100)-(2×1), with one H on each dimer atom", "note": "Its own record lists a doubt.", "r²SCAN+rVV10": 0.95, "HSE06-D3(BJ)": 0.93, "rev-vdW-DF2": 0.91, "RPBE": 1.0, "ωB97M-V on a cluster": 1.15}, {"member": "hydroxylated α-Al₂O₃(0001), with 15.3 bridging OH per nm²", "note": "Its own record lists a doubt. Its largest rise ends at a product far above its lowest.", "r²SCAN+rVV10": 0.58, "HSE06-D3(BJ)": 0.57, "rev-vdW-DF2": 0.45, "RPBE": 0.43}, {"member": "α-cristobalite SiO₂(101) with 4.9 single silanols per nm²", "r²SCAN+rVV10": 0.03, "HSE06-D3(BJ)": 0.03, "rev-vdW-DF2": 0.02, "RPBE": 0.13, "ωB97M-V on a cluster": 0.08}, {"member": "β-Si₃N₄(0001) with 6.0 NH₂ and 6.0 NH per nm²", "r²SCAN+rVV10": 0.85, "HSE06-D3(BJ)": 0.84, "rev-vdW-DF2": 0.81, "RPBE": 0.85, "ωB97M-V on a cluster": 0.95}], "agreement": {"margin": 0.03, "all methods but RPBE and ωB97M-V on a cluster": {"on_each_member's_sign": {"agree": 3, "disagree": 0, "too_close_to_tell": 1}, "on_each_pair's_order": {"agree": 6, "disagree": 0}}, "all methods": {"on_each_member's_sign": {"agree": 3, "disagree": 0, "too_close_to_tell": 1}, "on_each_pair's_order": {"agree": 6, "disagree": 0}}, "HSE06-D3(BJ) against r²SCAN+rVV10": {"on_each_member's_sign": {"agree": 3, "disagree": 0, "too_close_to_tell": 1}, "on_each_pair's_order": {"agree": 6, "disagree": 0}, "mean_difference": -0.01, "mean_absolute_difference_as_percent_of_the_mean_size": 1.7, "mean_absolute_difference_in_changes_between_members_as_percent_of_their_mean_size": 2.0}, "rev-vdW-DF2 against r²SCAN+rVV10": {"on_each_member's_sign": {"agree": 3, "disagree": 0, "too_close_to_tell": 1}, "on_each_pair's_order": {"agree": 6, "disagree": 0}, "mean_difference": -0.055, "mean_absolute_difference_as_percent_of_the_mean_size": 9.1, "mean_absolute_difference_in_changes_between_members_as_percent_of_their_mean_size": 11.9}, "RPBE against r²SCAN+rVV10": {"on_each_member's_sign": {"agree": 3, "disagree": 0, "too_close_to_tell": 1}, "on_each_pair's_order": {"agree": 6, "disagree": 0}, "mean_difference": 0.0, "mean_absolute_difference_as_percent_of_the_mean_size": 12.4, "mean_absolute_difference_in_changes_between_members_as_percent_of_their_mean_size": 26.4}, "ωB97M-V on a cluster against r²SCAN+rVV10": {"on_each_member's_sign": {"agree": 2, "disagree": 0, "too_close_to_tell": 1}, "on_each_pair's_order": {"agree": 3, "disagree": 0}, "mean_difference": 0.117, "mean_absolute_difference_as_percent_of_the_mean_size": 19.1, "mean_absolute_difference_in_changes_between_members_as_percent_of_their_mean_size": 16.3}}}, {"quantity": "the largest rise on the whole way from the reactants to the products, any desorption included, in eV", "methods_and_checks": [{"for": ["Si(100)-(2×1), with one H on each dimer atom"], "about": "Plane-wave PAW DFT on slabs in VASP 6.6.1, with no zero-point terms. A learned potential proposed the structures, r²SCAN+rVV10 converged them, and any other method is a single point on those. This sort of step hasn't been checked against measurements. Where 17 of our saddles' energies from the gas were set against experiments, mostly for small molecules on silicon and metals, r²SCAN+rVV10 was off by 0.38 eV on average (70% of their mean size), and too low in 16. On the same structures the error was 0.30 eV (55%) in rev-vdW-DF2, 0.28 eV (51%) in RPBE. These checks, and any counts of repeated searches, are from calculations in our DFT code, another code. On our DFT code's structures for 81 cases, VASP's barriers and energies differed from that code's by a mean 0.016 eV in r²SCAN+rVV10 (1.4% of their mean size), by 0.009 eV or less in HSE06-D3(BJ) and RPBE (under 1%), and by 0.031 eV in rev-vdW-DF2 (3%). In the 38 quickest of 64 cases that were repeated whole, r²SCAN+rVV10's values differed by a median 0.013 eV (1%). But three of those searches ended with another path or site, and had values up to fourfold, or 1.5 eV, apart. RPBE has no dispersion term, so can put a state that dispersion binds, as it does a large adsorbed molecule, far too high. The methods' agreement is therefore also counted without it. A value “on a cluster” is a hybrid's on the slab, corrected to the named method on a cluster that is cut from it, and so isn't independent of that hybrid's."}, {"for": ["hydroxylated α-Al₂O₃(0001), with 15.3 bridging OH per nm²"], "about": "Plane-wave PAW DFT on slabs in VASP 6.6.1, with no zero-point terms. A learned potential proposed the structures, r²SCAN+rVV10 converged them, and any other method is a single point on those. This sort of step missed our check against measurements. Against 4 measured apparent activation energies, of silanes with silica's OH and of water with Al–CH₃, with zero-point terms added, r²SCAN+rVV10 was off by 0.27 eV on average (31% of their mean size), and too low in 2. On the same structures the error was 0.26 eV (30%) in HSE06-D3(BJ), 0.28 eV (33%) in rev-vdW-DF2, 0.48 eV (56%) in RPBE. Of 5 differences over 0.3 eV between those cases, r²SCAN+rVV10 had the right sign in 3, and was off by 0.45 eV (55%) on average. One reference was measured in supercritical CO₂, and one is our slope through two measured rates. No barrier of a metal precursor, or on a nitride, was checked. As a rough test of energies, one molecule's ligand exchanges in r²SCAN+rVV10 released this share of a whole cycle's measured heat, which includes the film's condensation: 72% for Al₂O₃. These checks, and any counts of repeated searches, are from calculations in our DFT code, another code. On our DFT code's structures for 81 cases, VASP's barriers and energies differed from that code's by a mean 0.016 eV in r²SCAN+rVV10 (1.4% of their mean size), by 0.009 eV or less in HSE06-D3(BJ) and RPBE (under 1%), and by 0.031 eV in rev-vdW-DF2 (3%). In the 38 quickest of 64 cases that were repeated whole, r²SCAN+rVV10's values differed by a median 0.013 eV (1%). But three of those searches ended with another path or site, and had values up to fourfold, or 1.5 eV, apart. RPBE has no dispersion term, so can put a state that dispersion binds, as it does a large adsorbed molecule, far too high. The methods' agreement is therefore also counted without it."}, {"for": ["α-cristobalite SiO₂(101) with 4.9 single silanols per nm²", "β-Si₃N₄(0001) with 6.0 NH₂ and 6.0 NH per nm²"], "about": "Plane-wave PAW DFT on slabs in VASP 6.6.1, with no zero-point terms. A learned potential proposed the structures, r²SCAN+rVV10 converged them, and any other method is a single point on those. This sort of step missed our check against measurements. Against 4 measured apparent activation energies, of silanes with silica's OH and of water with Al–CH₃, with zero-point terms added, r²SCAN+rVV10 was off by 0.27 eV on average (31% of their mean size), and too low in 2. On the same structures the error was 0.26 eV (30%) in HSE06-D3(BJ), 0.28 eV (33%) in rev-vdW-DF2, 0.48 eV (56%) in RPBE. Of 5 differences over 0.3 eV between those cases, r²SCAN+rVV10 had the right sign in 3, and was off by 0.45 eV (55%) on average. One reference was measured in supercritical CO₂, and one is our slope through two measured rates. No barrier of a metal precursor, or on a nitride, was checked. As a rough test of energies, one molecule's ligand exchanges in r²SCAN+rVV10 released this share of a whole cycle's measured heat, which includes the film's condensation: 72% for Al₂O₃. These checks, and any counts of repeated searches, are from calculations in our DFT code, another code. On our DFT code's structures for 81 cases, VASP's barriers and energies differed from that code's by a mean 0.016 eV in r²SCAN+rVV10 (1.4% of their mean size), by 0.009 eV or less in HSE06-D3(BJ) and RPBE (under 1%), and by 0.031 eV in rev-vdW-DF2 (3%). In the 38 quickest of 64 cases that were repeated whole, r²SCAN+rVV10's values differed by a median 0.013 eV (1%). But three of those searches ended with another path or site, and had values up to fourfold, or 1.5 eV, apart. RPBE has no dispersion term, so can put a state that dispersion binds, as it does a large adsorbed molecule, far too high. The methods' agreement is therefore also counted without it. A value “on a cluster” is a hybrid's on the slab, corrected to the named method on a cluster that is cut from it, and so isn't independent of that hybrid's."}], "members": [{"member": "Si(100)-(2×1), with one H on each dimer atom", "note": "Its own record lists a doubt.", "r²SCAN+rVV10": 1.2, "HSE06-D3(BJ)": 0.97, "rev-vdW-DF2": 1.1, "RPBE": 1.99, "ωB97M-V on a cluster": 1.15}, {"member": "hydroxylated α-Al₂O₃(0001), with 15.3 bridging OH per nm²", "note": "Its own record lists a doubt. Its largest rise ends at a product far above its lowest.", "r²SCAN+rVV10": 1.62, "HSE06-D3(BJ)": 1.42, "rev-vdW-DF2": 1.47, "RPBE": 1.17}, {"member": "α-cristobalite SiO₂(101) with 4.9 single silanols per nm²", "r²SCAN+rVV10": 1.03, "HSE06-D3(BJ)": 0.88, "rev-vdW-DF2": 0.96, "RPBE": 0.5, "ωB97M-V on a cluster": 0.98}, {"member": "β-Si₃N₄(0001) with 6.0 NH₂ and 6.0 NH per nm²", "r²SCAN+rVV10": 1.27, "HSE06-D3(BJ)": 1.05, "rev-vdW-DF2": 1.12, "RPBE": 1.73, "ωB97M-V on a cluster": 1.18}], "agreement": {"margin": 0.03, "all methods but RPBE and ωB97M-V on a cluster": {"on_each_member's_sign": {"agree": 4, "disagree": 0}, "on_each_pair's_order": {"agree": 5, "disagree": 0, "too_close_to_tell": 1}}, "all methods": {"on_each_member's_sign": {"agree": 4, "disagree": 0}, "on_each_pair's_order": {"agree": 3, "disagree": 3}}, "HSE06-D3(BJ) against r²SCAN+rVV10": {"on_each_member's_sign": {"agree": 4, "disagree": 0}, "on_each_pair's_order": {"agree": 6, "disagree": 0}, "mean_difference": -0.2, "mean_absolute_difference_as_percent_of_the_mean_size": 15.6, "mean_absolute_difference_in_changes_between_members_as_percent_of_their_mean_size": 14.1}, "rev-vdW-DF2 against r²SCAN+rVV10": {"on_each_member's_sign": {"agree": 4, "disagree": 0}, "on_each_pair's_order": {"agree": 5, "disagree": 0, "too_close_to_tell": 1}, "mean_difference": -0.117, "mean_absolute_difference_as_percent_of_the_mean_size": 9.2, "mean_absolute_difference_in_changes_between_members_as_percent_of_their_mean_size": 15.8}, "RPBE against r²SCAN+rVV10": {"on_each_member's_sign": {"agree": 4, "disagree": 0}, "on_each_pair's_order": {"agree": 3, "disagree": 3}, "mean_difference": 0.0675, "mean_absolute_difference_as_percent_of_the_mean_size": 43.6, "mean_absolute_difference_in_changes_between_members_as_percent_of_their_mean_size": 264.7}, "ωB97M-V on a cluster against r²SCAN+rVV10": {"on_each_member's_sign": {"agree": 3, "disagree": 0}, "on_each_pair's_order": {"agree": 2, "disagree": 0, "too_close_to_tell": 1}, "mean_difference": -0.0633, "mean_absolute_difference_as_percent_of_the_mean_size": 5.4, "mean_absolute_difference_in_changes_between_members_as_percent_of_their_mean_size": 16.7}}}, {"quantity": "the saddle's energy from the gas, in eV", "methods_and_checks": [{"for": ["Si(100)-(2×1), with one H on each dimer atom"], "about": "Plane-wave PAW DFT on slabs in VASP 6.6.1, with no zero-point terms. A learned potential proposed the structures, r²SCAN+rVV10 converged them, and any other method is a single point on those. This sort of step hasn't been checked against measurements. Where 17 of our saddles' energies from the gas were set against experiments, mostly for small molecules on silicon and metals, r²SCAN+rVV10 was off by 0.38 eV on average (70% of their mean size), and too low in 16. On the same structures the error was 0.30 eV (55%) in rev-vdW-DF2, 0.28 eV (51%) in RPBE. These checks, and any counts of repeated searches, are from calculations in our DFT code, another code. On our DFT code's structures for 81 cases, VASP's barriers and energies differed from that code's by a mean 0.016 eV in r²SCAN+rVV10 (1.4% of their mean size), by 0.009 eV or less in HSE06-D3(BJ) and RPBE (under 1%), and by 0.031 eV in rev-vdW-DF2 (3%). In the 38 quickest of 64 cases that were repeated whole, r²SCAN+rVV10's values differed by a median 0.013 eV (1%). But three of those searches ended with another path or site, and had values up to fourfold, or 1.5 eV, apart. RPBE has no dispersion term, so can put a state that dispersion binds, as it does a large adsorbed molecule, far too high. The methods' agreement is therefore also counted without it. A value “on a cluster” is a hybrid's on the slab, corrected to the named method on a cluster that is cut from it, and so isn't independent of that hybrid's."}, {"for": ["hydroxylated α-Al₂O₃(0001), with 15.3 bridging OH per nm²"], "about": "Plane-wave PAW DFT on slabs in VASP 6.6.1, with no zero-point terms. A learned potential proposed the structures, r²SCAN+rVV10 converged them, and any other method is a single point on those. This sort of step missed our check against measurements. Against 4 measured apparent activation energies, of silanes with silica's OH and of water with Al–CH₃, with zero-point terms added, r²SCAN+rVV10 was off by 0.27 eV on average (31% of their mean size), and too low in 2. On the same structures the error was 0.26 eV (30%) in HSE06-D3(BJ), 0.28 eV (33%) in rev-vdW-DF2, 0.48 eV (56%) in RPBE. Of 5 differences over 0.3 eV between those cases, r²SCAN+rVV10 had the right sign in 3, and was off by 0.45 eV (55%) on average. One reference was measured in supercritical CO₂, and one is our slope through two measured rates. No barrier of a metal precursor, or on a nitride, was checked. As a rough test of energies, one molecule's ligand exchanges in r²SCAN+rVV10 released this share of a whole cycle's measured heat, which includes the film's condensation: 72% for Al₂O₃. These checks, and any counts of repeated searches, are from calculations in our DFT code, another code. On our DFT code's structures for 81 cases, VASP's barriers and energies differed from that code's by a mean 0.016 eV in r²SCAN+rVV10 (1.4% of their mean size), by 0.009 eV or less in HSE06-D3(BJ) and RPBE (under 1%), and by 0.031 eV in rev-vdW-DF2 (3%). In the 38 quickest of 64 cases that were repeated whole, r²SCAN+rVV10's values differed by a median 0.013 eV (1%). But three of those searches ended with another path or site, and had values up to fourfold, or 1.5 eV, apart. RPBE has no dispersion term, so can put a state that dispersion binds, as it does a large adsorbed molecule, far too high. The methods' agreement is therefore also counted without it."}, {"for": ["α-cristobalite SiO₂(101) with 4.9 single silanols per nm²", "β-Si₃N₄(0001) with 6.0 NH₂ and 6.0 NH per nm²"], "about": "Plane-wave PAW DFT on slabs in VASP 6.6.1, with no zero-point terms. A learned potential proposed the structures, r²SCAN+rVV10 converged them, and any other method is a single point on those. This sort of step missed our check against measurements. Against 4 measured apparent activation energies, of silanes with silica's OH and of water with Al–CH₃, with zero-point terms added, r²SCAN+rVV10 was off by 0.27 eV on average (31% of their mean size), and too low in 2. On the same structures the error was 0.26 eV (30%) in HSE06-D3(BJ), 0.28 eV (33%) in rev-vdW-DF2, 0.48 eV (56%) in RPBE. Of 5 differences over 0.3 eV between those cases, r²SCAN+rVV10 had the right sign in 3, and was off by 0.45 eV (55%) on average. One reference was measured in supercritical CO₂, and one is our slope through two measured rates. No barrier of a metal precursor, or on a nitride, was checked. As a rough test of energies, one molecule's ligand exchanges in r²SCAN+rVV10 released this share of a whole cycle's measured heat, which includes the film's condensation: 72% for Al₂O₃. These checks, and any counts of repeated searches, are from calculations in our DFT code, another code. On our DFT code's structures for 81 cases, VASP's barriers and energies differed from that code's by a mean 0.016 eV in r²SCAN+rVV10 (1.4% of their mean size), by 0.009 eV or less in HSE06-D3(BJ) and RPBE (under 1%), and by 0.031 eV in rev-vdW-DF2 (3%). In the 38 quickest of 64 cases that were repeated whole, r²SCAN+rVV10's values differed by a median 0.013 eV (1%). But three of those searches ended with another path or site, and had values up to fourfold, or 1.5 eV, apart. RPBE has no dispersion term, so can put a state that dispersion binds, as it does a large adsorbed molecule, far too high. The methods' agreement is therefore also counted without it. A value “on a cluster” is a hybrid's on the slab, corrected to the named method on a cluster that is cut from it, and so isn't independent of that hybrid's."}], "members": [{"member": "Si(100)-(2×1), with one H on each dimer atom", "note": "Its own record lists a doubt.", "r²SCAN+rVV10": 0.16, "HSE06-D3(BJ)": 0.01, "rev-vdW-DF2": 0.15, "RPBE": 1.99, "ωB97M-V on a cluster": 0.26}, {"member": "hydroxylated α-Al₂O₃(0001), with 15.3 bridging OH per nm²", "note": "Its own record lists a doubt. Its largest rise ends at a product far above its lowest.", "r²SCAN+rVV10": -1.45, "HSE06-D3(BJ)": -1.51, "rev-vdW-DF2": -1.37, "RPBE": 1.17}, {"member": "α-cristobalite SiO₂(101) with 4.9 single silanols per nm²", "r²SCAN+rVV10": -1.57, "HSE06-D3(BJ)": -1.52, "rev-vdW-DF2": -1.43, "RPBE": 0.5, "ωB97M-V on a cluster": -1.53}, {"member": "β-Si₃N₄(0001) with 6.0 NH₂ and 6.0 NH per nm²", "r²SCAN+rVV10": -0.52, "HSE06-D3(BJ)": -0.53, "rev-vdW-DF2": -0.33, "RPBE": 1.73, "ωB97M-V on a cluster": -0.46}], "agreement": {"margin": 0.03, "all methods but RPBE and ωB97M-V on a cluster": {"on_each_member's_sign": {"agree": 3, "disagree": 0, "too_close_to_tell": 1}, "on_each_pair's_order": {"agree": 5, "disagree": 0, "too_close_to_tell": 1}}, "all methods": {"on_each_member's_sign": {"agree": 0, "disagree": 3, "too_close_to_tell": 1}, "on_each_pair's_order": {"agree": 5, "disagree": 0, "too_close_to_tell": 1}}, "HSE06-D3(BJ) against r²SCAN+rVV10": {"on_each_member's_sign": {"agree": 3, "disagree": 0, "too_close_to_tell": 1}, "on_each_pair's_order": {"agree": 5, "disagree": 0, "too_close_to_tell": 1}, "mean_difference": -0.0425, "mean_absolute_difference_as_percent_of_the_mean_size": 7.3, "mean_absolute_difference_in_changes_between_members_as_percent_of_their_mean_size": 10.6}, "rev-vdW-DF2 against r²SCAN+rVV10": {"on_each_member's_sign": {"agree": 4, "disagree": 0}, "on_each_pair's_order": {"agree": 6, "disagree": 0}, "mean_difference": 0.1, "mean_absolute_difference_as_percent_of_the_mean_size": 11.4, "mean_absolute_difference_in_changes_between_members_as_percent_of_their_mean_size": 10.8}, "RPBE against r²SCAN+rVV10": {"on_each_member's_sign": {"agree": 1, "disagree": 3}, "on_each_pair's_order": {"agree": 6, "disagree": 0}, "mean_difference": 2.19, "mean_absolute_difference_as_percent_of_the_mean_size": 237.0, "mean_absolute_difference_in_changes_between_members_as_percent_of_their_mean_size": 41.7}, "ωB97M-V on a cluster against r²SCAN+rVV10": {"on_each_member's_sign": {"agree": 3, "disagree": 0}, "on_each_pair's_order": {"agree": 3, "disagree": 0}, "mean_difference": 0.0667, "mean_absolute_difference_as_percent_of_the_mean_size": 8.9, "mean_absolute_difference_in_changes_between_members_as_percent_of_their_mean_size": 3.5}}}, {"quantity": "the adsorption energy, in eV", "methods_and_checks": [{"for": ["Si(100)-(2×1), with one H on each dimer atom"], "about": "Plane-wave PAW DFT on slabs in VASP 6.6.1, with no zero-point terms. A learned potential proposed the structures, r²SCAN+rVV10 converged them, and any other method is a single point on those. This sort of step hasn't been checked against measurements. Where 17 of our saddles' energies from the gas were set against experiments, mostly for small molecules on silicon and metals, r²SCAN+rVV10 was off by 0.38 eV on average (70% of their mean size), and too low in 16. On the same structures the error was 0.30 eV (55%) in rev-vdW-DF2, 0.28 eV (51%) in RPBE. These checks, and any counts of repeated searches, are from calculations in our DFT code, another code. On our DFT code's structures for 81 cases, VASP's barriers and energies differed from that code's by a mean 0.016 eV in r²SCAN+rVV10 (1.4% of their mean size), by 0.009 eV or less in HSE06-D3(BJ) and RPBE (under 1%), and by 0.031 eV in rev-vdW-DF2 (3%). In the 38 quickest of 64 cases that were repeated whole, r²SCAN+rVV10's values differed by a median 0.013 eV (1%). But three of those searches ended with another path or site, and had values up to fourfold, or 1.5 eV, apart. RPBE has no dispersion term, so can put a state that dispersion binds, as it does a large adsorbed molecule, far too high. The methods' agreement is therefore also counted without it. A value “on a cluster” is a hybrid's on the slab, corrected to the named method on a cluster that is cut from it, and so isn't independent of that hybrid's."}, {"for": ["hydroxylated α-Al₂O₃(0001), with 15.3 bridging OH per nm²"], "about": "Plane-wave PAW DFT on slabs in VASP 6.6.1, with no zero-point terms. A learned potential proposed the structures, r²SCAN+rVV10 converged them, and any other method is a single point on those. This sort of step missed our check against measurements. Against 4 measured apparent activation energies, of silanes with silica's OH and of water with Al–CH₃, with zero-point terms added, r²SCAN+rVV10 was off by 0.27 eV on average (31% of their mean size), and too low in 2. On the same structures the error was 0.26 eV (30%) in HSE06-D3(BJ), 0.28 eV (33%) in rev-vdW-DF2, 0.48 eV (56%) in RPBE. Of 5 differences over 0.3 eV between those cases, r²SCAN+rVV10 had the right sign in 3, and was off by 0.45 eV (55%) on average. One reference was measured in supercritical CO₂, and one is our slope through two measured rates. No barrier of a metal precursor, or on a nitride, was checked. As a rough test of energies, one molecule's ligand exchanges in r²SCAN+rVV10 released this share of a whole cycle's measured heat, which includes the film's condensation: 72% for Al₂O₃. These checks, and any counts of repeated searches, are from calculations in our DFT code, another code. On our DFT code's structures for 81 cases, VASP's barriers and energies differed from that code's by a mean 0.016 eV in r²SCAN+rVV10 (1.4% of their mean size), by 0.009 eV or less in HSE06-D3(BJ) and RPBE (under 1%), and by 0.031 eV in rev-vdW-DF2 (3%). In the 38 quickest of 64 cases that were repeated whole, r²SCAN+rVV10's values differed by a median 0.013 eV (1%). But three of those searches ended with another path or site, and had values up to fourfold, or 1.5 eV, apart. RPBE has no dispersion term, so can put a state that dispersion binds, as it does a large adsorbed molecule, far too high. The methods' agreement is therefore also counted without it."}, {"for": ["α-cristobalite SiO₂(101) with 4.9 single silanols per nm²", "β-Si₃N₄(0001) with 6.0 NH₂ and 6.0 NH per nm²"], "about": "Plane-wave PAW DFT on slabs in VASP 6.6.1, with no zero-point terms. A learned potential proposed the structures, r²SCAN+rVV10 converged them, and any other method is a single point on those. This sort of step missed our check against measurements. Against 4 measured apparent activation energies, of silanes with silica's OH and of water with Al–CH₃, with zero-point terms added, r²SCAN+rVV10 was off by 0.27 eV on average (31% of their mean size), and too low in 2. On the same structures the error was 0.26 eV (30%) in HSE06-D3(BJ), 0.28 eV (33%) in rev-vdW-DF2, 0.48 eV (56%) in RPBE. Of 5 differences over 0.3 eV between those cases, r²SCAN+rVV10 had the right sign in 3, and was off by 0.45 eV (55%) on average. One reference was measured in supercritical CO₂, and one is our slope through two measured rates. No barrier of a metal precursor, or on a nitride, was checked. As a rough test of energies, one molecule's ligand exchanges in r²SCAN+rVV10 released this share of a whole cycle's measured heat, which includes the film's condensation: 72% for Al₂O₃. These checks, and any counts of repeated searches, are from calculations in our DFT code, another code. On our DFT code's structures for 81 cases, VASP's barriers and energies differed from that code's by a mean 0.016 eV in r²SCAN+rVV10 (1.4% of their mean size), by 0.009 eV or less in HSE06-D3(BJ) and RPBE (under 1%), and by 0.031 eV in rev-vdW-DF2 (3%). In the 38 quickest of 64 cases that were repeated whole, r²SCAN+rVV10's values differed by a median 0.013 eV (1%). But three of those searches ended with another path or site, and had values up to fourfold, or 1.5 eV, apart. RPBE has no dispersion term, so can put a state that dispersion binds, as it does a large adsorbed molecule, far too high. The methods' agreement is therefore also counted without it. A value “on a cluster” is a hybrid's on the slab, corrected to the named method on a cluster that is cut from it, and so isn't independent of that hybrid's."}], "members": [{"member": "Si(100)-(2×1), with one H on each dimer atom", "note": "Its own record lists a doubt.", "r²SCAN+rVV10": -0.79, "HSE06-D3(BJ)": -0.92, "rev-vdW-DF2": -0.76, "RPBE": 0.99, "ωB97M-V on a cluster": -0.89}, {"member": "hydroxylated α-Al₂O₃(0001), with 15.3 bridging OH per nm²", "note": "Its own record lists a doubt. Its largest rise ends at a product far above its lowest.", "r²SCAN+rVV10": -2.02, "HSE06-D3(BJ)": -2.08, "rev-vdW-DF2": -1.82, "RPBE": 0.74}, {"member": "α-cristobalite SiO₂(101) with 4.9 single silanols per nm²", "r²SCAN+rVV10": -1.6, "HSE06-D3(BJ)": -1.55, "rev-vdW-DF2": -1.45, "RPBE": 0.37, "ωB97M-V on a cluster": -1.61}, {"member": "β-Si₃N₄(0001) with 6.0 NH₂ and 6.0 NH per nm²", "r²SCAN+rVV10": -1.37, "HSE06-D3(BJ)": -1.37, "rev-vdW-DF2": -1.13, "RPBE": 0.88, "ωB97M-V on a cluster": -1.42}], "agreement": {"margin": 0.03, "all methods but RPBE and ωB97M-V on a cluster": {"on_each_member's_sign": {"agree": 4, "disagree": 0}, "on_each_pair's_order": {"agree": 6, "disagree": 0}}, "all methods": {"on_each_member's_sign": {"agree": 0, "disagree": 4}, "on_each_pair's_order": {"agree": 5, "disagree": 1}}, "HSE06-D3(BJ) against r²SCAN+rVV10": {"on_each_member's_sign": {"agree": 4, "disagree": 0}, "on_each_pair's_order": {"agree": 6, "disagree": 0}, "mean_difference": -0.035, "mean_absolute_difference_as_percent_of_the_mean_size": 4.2, "mean_absolute_difference_in_changes_between_members_as_percent_of_their_mean_size": 15.3}, "rev-vdW-DF2 against r²SCAN+rVV10": {"on_each_member's_sign": {"agree": 4, "disagree": 0}, "on_each_pair's_order": {"agree": 6, "disagree": 0}, "mean_difference": 0.155, "mean_absolute_difference_as_percent_of_the_mean_size": 10.7, "mean_absolute_difference_in_changes_between_members_as_percent_of_their_mean_size": 17.3}, "RPBE against r²SCAN+rVV10": {"on_each_member's_sign": {"agree": 0, "disagree": 4}, "on_each_pair's_order": {"agree": 5, "disagree": 1}, "mean_difference": 2.19, "mean_absolute_difference_as_percent_of_the_mean_size": 151.6, "mean_absolute_difference_in_changes_between_members_as_percent_of_their_mean_size": 82.1}, "ωB97M-V on a cluster against r²SCAN+rVV10": {"on_each_member's_sign": {"agree": 3, "disagree": 0}, "on_each_pair's_order": {"agree": 3, "disagree": 0}, "mean_difference": -0.0533, "mean_absolute_difference_as_percent_of_the_mean_size": 4.3, "mean_absolute_difference_in_changes_between_members_as_percent_of_their_mean_size": 11.1}}}, {"quantity": "the reaction energy, in eV", "methods_and_checks": [{"for": ["Si(100)-(2×1), with one H on each dimer atom"], "about": "Plane-wave PAW DFT on slabs in VASP 6.6.1, with no zero-point terms. A learned potential proposed the structures, r²SCAN+rVV10 converged them, and any other method is a single point on those. This sort of step hasn't been checked against measurements. Where 17 of our saddles' energies from the gas were set against experiments, mostly for small molecules on silicon and metals, r²SCAN+rVV10 was off by 0.38 eV on average (70% of their mean size), and too low in 16. On the same structures the error was 0.30 eV (55%) in rev-vdW-DF2, 0.28 eV (51%) in RPBE. These checks, and any counts of repeated searches, are from calculations in our DFT code, another code. On our DFT code's structures for 81 cases, VASP's barriers and energies differed from that code's by a mean 0.016 eV in r²SCAN+rVV10 (1.4% of their mean size), by 0.009 eV or less in HSE06-D3(BJ) and RPBE (under 1%), and by 0.031 eV in rev-vdW-DF2 (3%). In the 38 quickest of 64 cases that were repeated whole, r²SCAN+rVV10's values differed by a median 0.013 eV (1%). But three of those searches ended with another path or site, and had values up to fourfold, or 1.5 eV, apart. RPBE has no dispersion term, so can put a state that dispersion binds, as it does a large adsorbed molecule, far too high. The methods' agreement is therefore also counted without it. A value “on a cluster” is a hybrid's on the slab, corrected to the named method on a cluster that is cut from it, and so isn't independent of that hybrid's."}, {"for": ["hydroxylated α-Al₂O₃(0001), with 15.3 bridging OH per nm²"], "about": "Plane-wave PAW DFT on slabs in VASP 6.6.1, with no zero-point terms. A learned potential proposed the structures, r²SCAN+rVV10 converged them, and any other method is a single point on those. This sort of step missed our check against measurements. Against 4 measured apparent activation energies, of silanes with silica's OH and of water with Al–CH₃, with zero-point terms added, r²SCAN+rVV10 was off by 0.27 eV on average (31% of their mean size), and too low in 2. On the same structures the error was 0.26 eV (30%) in HSE06-D3(BJ), 0.28 eV (33%) in rev-vdW-DF2, 0.48 eV (56%) in RPBE. Of 5 differences over 0.3 eV between those cases, r²SCAN+rVV10 had the right sign in 3, and was off by 0.45 eV (55%) on average. One reference was measured in supercritical CO₂, and one is our slope through two measured rates. No barrier of a metal precursor, or on a nitride, was checked. As a rough test of energies, one molecule's ligand exchanges in r²SCAN+rVV10 released this share of a whole cycle's measured heat, which includes the film's condensation: 72% for Al₂O₃. These checks, and any counts of repeated searches, are from calculations in our DFT code, another code. On our DFT code's structures for 81 cases, VASP's barriers and energies differed from that code's by a mean 0.016 eV in r²SCAN+rVV10 (1.4% of their mean size), by 0.009 eV or less in HSE06-D3(BJ) and RPBE (under 1%), and by 0.031 eV in rev-vdW-DF2 (3%). In the 38 quickest of 64 cases that were repeated whole, r²SCAN+rVV10's values differed by a median 0.013 eV (1%). But three of those searches ended with another path or site, and had values up to fourfold, or 1.5 eV, apart. RPBE has no dispersion term, so can put a state that dispersion binds, as it does a large adsorbed molecule, far too high. The methods' agreement is therefore also counted without it."}, {"for": ["α-cristobalite SiO₂(101) with 4.9 single silanols per nm²", "β-Si₃N₄(0001) with 6.0 NH₂ and 6.0 NH per nm²"], "about": "Plane-wave PAW DFT on slabs in VASP 6.6.1, with no zero-point terms. A learned potential proposed the structures, r²SCAN+rVV10 converged them, and any other method is a single point on those. This sort of step missed our check against measurements. Against 4 measured apparent activation energies, of silanes with silica's OH and of water with Al–CH₃, with zero-point terms added, r²SCAN+rVV10 was off by 0.27 eV on average (31% of their mean size), and too low in 2. On the same structures the error was 0.26 eV (30%) in HSE06-D3(BJ), 0.28 eV (33%) in rev-vdW-DF2, 0.48 eV (56%) in RPBE. Of 5 differences over 0.3 eV between those cases, r²SCAN+rVV10 had the right sign in 3, and was off by 0.45 eV (55%) on average. One reference was measured in supercritical CO₂, and one is our slope through two measured rates. No barrier of a metal precursor, or on a nitride, was checked. As a rough test of energies, one molecule's ligand exchanges in r²SCAN+rVV10 released this share of a whole cycle's measured heat, which includes the film's condensation: 72% for Al₂O₃. These checks, and any counts of repeated searches, are from calculations in our DFT code, another code. On our DFT code's structures for 81 cases, VASP's barriers and energies differed from that code's by a mean 0.016 eV in r²SCAN+rVV10 (1.4% of their mean size), by 0.009 eV or less in HSE06-D3(BJ) and RPBE (under 1%), and by 0.031 eV in rev-vdW-DF2 (3%). In the 38 quickest of 64 cases that were repeated whole, r²SCAN+rVV10's values differed by a median 0.013 eV (1%). But three of those searches ended with another path or site, and had values up to fourfold, or 1.5 eV, apart. RPBE has no dispersion term, so can put a state that dispersion binds, as it does a large adsorbed molecule, far too high. The methods' agreement is therefore also counted without it. A value “on a cluster” is a hybrid's on the slab, corrected to the named method on a cluster that is cut from it, and so isn't independent of that hybrid's."}], "members": [{"member": "Si(100)-(2×1), with one H on each dimer atom", "note": "Its own record lists a doubt.", "r²SCAN+rVV10": 0.41, "HSE06-D3(BJ)": 0.05, "rev-vdW-DF2": 0.34, "RPBE": 1.39, "ωB97M-V on a cluster": 0.26}, {"member": "hydroxylated α-Al₂O₃(0001), with 15.3 bridging OH per nm²", "note": "Its own record lists a doubt. In RPBE another of its products lies lower. Its largest rise ends at a product far above its lowest.", "r²SCAN+rVV10": -1.24, "HSE06-D3(BJ)": -1.39, "rev-vdW-DF2": -1.04, "RPBE": 0.82}, {"member": "α-cristobalite SiO₂(101) with 4.9 single silanols per nm²", "note": "In RPBE another of its products lies lower.", "r²SCAN+rVV10": -1.39, "HSE06-D3(BJ)": -1.4, "rev-vdW-DF2": -1.22, "RPBE": 0.23}, {"member": "β-Si₃N₄(0001) with 6.0 NH₂ and 6.0 NH per nm²", "r²SCAN+rVV10": -0.2, "HSE06-D3(BJ)": -0.4, "rev-vdW-DF2": -0.1, "RPBE": 0.99}], "agreement": {"margin": 0.03, "all methods but RPBE and ωB97M-V on a cluster": {"on_each_member's_sign": {"agree": 4, "disagree": 0}, "on_each_pair's_order": {"agree": 5, "disagree": 0, "too_close_to_tell": 1}}, "all methods": {"on_each_member's_sign": {"agree": 1, "disagree": 3}, "on_each_pair's_order": {"agree": 5, "disagree": 0, "too_close_to_tell": 1}}, "HSE06-D3(BJ) against r²SCAN+rVV10": {"on_each_member's_sign": {"agree": 4, "disagree": 0}, "on_each_pair's_order": {"agree": 5, "disagree": 0, "too_close_to_tell": 1}, "mean_difference": -0.18, "mean_absolute_difference_as_percent_of_the_mean_size": 22.2, "mean_absolute_difference_in_changes_between_members_as_percent_of_their_mean_size": 17.1}, "rev-vdW-DF2 against r²SCAN+rVV10": {"on_each_member's_sign": {"agree": 4, "disagree": 0}, "on_each_pair's_order": {"agree": 6, "disagree": 0}, "mean_difference": 0.1, "mean_absolute_difference_as_percent_of_the_mean_size": 16.7, "mean_absolute_difference_in_changes_between_members_as_percent_of_their_mean_size": 13.7}, "RPBE against r²SCAN+rVV10": {"on_each_member's_sign": {"agree": 1, "disagree": 3}, "on_each_pair's_order": {"agree": 6, "disagree": 0}, "mean_difference": 1.46, "mean_absolute_difference_as_percent_of_the_mean_size": 180.6, "mean_absolute_difference_in_changes_between_members_as_percent_of_their_mean_size": 57.0}}}]}